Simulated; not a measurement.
{"formula": "Y2RhGa6", "space_group": "P-3m1", "property": "plasma frequency and Fermi velocity", "method": {"name": "r²SCAN", "program": "The DFT code and BoltzTraP2 26.3.1", "known_error": "In our tests on 28 metals, its plasma frequencies missed the measured ones by 13% in the median and were mostly too high, most of all in the magnets Fe and FeSn, at 1.7 and 2.6 times the measured."}, "notes": ["BoltzTraP2 interpolated the bands from 394 irreducible k-points. The sums over the Fermi surface are at 300 K, without spin–orbit coupling. The plasma frequency is Drude's, unscreened. All electrons are taken to have one mean free path λ, which isn't calculated. Correlations that make electrons heavier are left out."], "values": {"plasma_frequency_eV": 4.12, "rms_fermi_velocity_1e5_m_per_s": 4.36, "resistivity_times_mean_free_path_1e-16_ohm_m2": 13.7, "lowest_plasma_frequency_eV": 3.98, "highest_plasma_frequency_eV": 4.39, "resistivity_times_mean_free_path_along_best_axis_1e-16_ohm_m2": 12.2, "resistivity_times_mean_free_path_along_worst_axis_1e-16_ohm_m2": 14.6}, "structure": {"cell": {"a": 5.765, "c": 5.7}, "sites": [["Y", "2d", "1/3", "2/3", 0.1476], ["Rh", "1a", 0, 0, 0], ["Ga", "6i", 0.1752, 0.8248, 0.6791]], "relaxed_in": "r²SCAN", "starting_structure": "a calculated one from the Alexandria database"}, "ground_state": {"method": "r²SCAN", "program": "dft", "energy_above_hull_meV_per_atom": 102, "magnetic_order": "none"}, "notes_on_the_results": {"notes": ["The plasma frequency is 3.98 eV in the ab plane and 4.39 along c, with a root mean square of 4.12. On their own k-mesh, these sums have 0.62 states per eV and atom at the Fermi level.", "The resistivity times λ is 14.6 × 10⁻¹⁶ Ω m² in the ab plane and 12.2 along c, with a harmonic mean of 13.7."]}, "run_times": {"this_property": ["r²SCAN single point with band energies (9 atoms, 336 k-points, bands at 62 k-points): 19 s on 4 vCPUs (AMD EPYC).", "r²SCAN single point with band energies, 4 runs (9 atoms, 336 k-points): from 8 s (bands at 394 k-points) to 22 s (bands at 320 k-points) on 16 vCPUs (AMD EPYC), summing to 54 s.", "BoltzTraP2, band interpolation and Boltzmann transport, 3 runs (9 atoms, 4 bands): from 5 s (62 irreducible k-points) to 7 s (394 irreducible k-points) on 4 vCPUs (AMD EPYC), summing to 18 s.", "Together these used 17 vCPU-minutes."]}}